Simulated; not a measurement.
{"formula": "Zr4IrCu", "space_group": "Cmmm", "property": "optical response and colour of a metal", "method": {"name": "r²SCAN", "program": "dft", "known_error": "In our tests on 21 metals, its reflectance near 633 nm missed the measured one by 4 percentage points in the median, but by 19 to 28 in copper, TiN and AuAl₂, and in an earlier test by 38 in VN."}, "notes": ["The spectrum is that of independent particles, without local fields or spin–orbit coupling. The free electrons' damping isn't calculated, but taken as 0.1 eV. The transitions between bands are smeared by 0.1 eV, and their lifetimes, which would smooth peaks and dips, are left out.", "A reflectance is a flat surface's at normal incidence, and the colour is that of its mirror reflection in daylight. They and ε are means over polarisations. The film is free-standing and has that mean ε, and the sunlight is AM1.5G. The sphere is far smaller than the wavelength, and a value for a range is a mean over photon energy.", "The lowest plasmon is taken as the first energy at which ε₁ rises through zero with an ε₂ under 2, or under 5 if that zero is sharp. The strongest peak of energy loss can lie far higher. Over 8 eV ε₁ often grazes zero, so the plasmon can be many eV wide, and another zero could have counted. Its energy hasn't been tested against measurement."], "values": {"unscreened_plasma_energy_of_free_electrons_eV": 3.46, "least_unscreened_plasma_energy_over_polarisations_eV": 3.2, "polarisation_of_plasmon_and_onset": "along b", "lowest_plasmon_eV": 15.07, "interband_onset_eV": null, "reflectance_percent": {"450 nm": 58, "550 nm": 61, "633 nm": 60, "650 nm": 60}, "permittivity_at_633_nm": {"ε1": -2.6, "ε2": 27}, "interband_ε2": {"0.5 eV": 68, "0.75 eV": 62, "1 eV": 55, "1.25 eV": 45, "1.5 eV": 32, "2 eV": 27, "3 eV": 13, "5 eV": 12}, "plasmonic_quality_−ε1/ε2_at_633_nm": 0.1, "colour_CIELAB": {"L*": 82, "a*": -1, "b*": 2, "C*": 2}, "sunlight_absorbed_by_an_opaque_piece_percent": 37, "daylight_through_a_10_nm_film_percent": 18, "width_of_hyperbolic_range_eV": 0.0, "absorption_of_a_small_sphere_in_water_um2_per_um3": {"400 to 700 nm": 14, "700 to 1350 nm": 3.8}, "mean_interband_ε2_from_800_to_2500_nm": 52}, "structure": {"cell": {"a": 4.65, "b": 10.735, "c": 4.645}, "sites": [["Zr", "4i", 0, 0.3469, 0], ["Zr", "4j", 0, 0.153, 0.5], ["Ir", "2a", 0, 0, 0], ["Cu", "2c", 0.5, 0, 0.5]], "relaxed_in": "r²SCAN", "starting_structure": "a calculated one from the Open Quantum Materials Database"}, "ground_state": {"method": "r²SCAN", "program": "dft", "energy_above_hull_meV_per_atom": 25, "magnetic_order": "none"}, "notes_on_the_results": {"notes": ["The free electrons' plasma energy is 3.46 eV (3.2 along a, 3.8 along b and 3.4 along c). The plasmon is given for light polarised along b, where the crystal conducts best. That polarisation's ε₁ first rises through zero at 0.47 eV, but with an ε₂ of 81 that is too damped to count as a plasmon. The lowest zero that is sharp, or has little loss, is the plasmon at 15.07 eV.", "Up to 8 eV, the mean ε₂ of the transitions between bands has a local peak of 13 at 4.5 eV. For light polarised along b, the ε₂ of the transitions between bands is already over 1 at 0.3 eV, the lowest energy that is looked at, so no onset is given. A clear window, in which it stays under 1 just above the plasmon, is looked for only where the plasmon lies under 5 eV.", "At 633 nm, depending on the polarisation, it reflects 59% along a, 61% along b and 61% along c, a contrast of 2 points.", "The absorption of a small sphere of it in water has no strong, clear peak between 0.5 and 5 eV, but rises to 45 μm² per μm³ by 5 eV. The sphere's plasmon needs ε₁ near −3.5 and a small ε₂.", "From 3.30 eV to 4.22 eV, ε₁ is negative for one polarisation and positive for another, and that is the widest of several such stretches. But to count as hyperbolic it has to be larger in size than ε₂ in both, and no such range is 0.05 eV wide. Within that stretch it comes nearest at 3.88 eV, where ε is −1.8 + 11i along a, 2.2 + 10i along b and −1.0 + 11i along c.", "The remaining notes are on the crystal's structure and ground state.", "Another structure of this formula, one from Alexandria in space group I422, lies 5 meV per atom below the crystal."]}, "run_times": {"this_property": ["r²SCAN single point with independent-particle optics (6 atoms, 504 k-points, 252-point k-mesh for the optics, 103 bands, k·p interpolation between the k-points): 56 s on 4 vCPUs (AMD EPYC)."]}}